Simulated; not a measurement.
{"formula": "Ag2Al2Te3S", "space_group": "C2", "property": "Raman spectrum", "method": {"name": "harmonic modes at Γ, from force constants by displacements in r²SCAN+rVV10, and Born charges and Raman tensors by perturbation theory in r²SCAN, with Placzek's formula for a powder's areas at 532 nm and 300 K, off resonance", "program": "The DFT code, with our own scripts for the modes, their symmetries and their areas", "known_error": "In our tests on 40 insulators, half of 110 measured Raman lines were met within 1.4%, and nine in ten within 7%; the line of largest area was the one that is measured strongest in 8 of 10 crystals (whose spectra we took from memory), and no efficiency was set against a measured one."}, "notes": ["Strongest means of largest area. Widths aren't calculated, and a narrow line may stand taller.", "Only a few kinds of bond are examined in naming a mode's motion, so it may also stretch others.", "The values leave out spin–orbit coupling.", "The remaining notes are on the crystal's structure and ground state.", "r²SCAN+rVV10 puts Cu's and Ag's filled d levels too high, so such a compound's gap is typically 0.6 to 1.1 eV too narrow, and can close."], "caution": "Some of these results are doubtful; see the notes after them.", "values": {"lines_allowed_by_symmetry": 21, "strongest_line_cm-1": 214, "strongest_line_percent_of_area": 36, "strongest_line_efficiency_1e-9_per_cm_per_sr": 1300, "total_efficiency_1e-9_per_cm_per_sr": 3500, "lines": [{"frequency_cm-1": 26, "symmetry": "A", "area_percent_of_strongest": null, "kinetic_energy_and_motion": "Ag 63%, Te 32%"}, {"frequency_cm-1": 34, "symmetry": "B", "area_percent_of_strongest": null, "kinetic_energy_and_motion": "Ag 62%, Te 32%"}, {"frequency_cm-1": 56, "symmetry": "A", "area_percent_of_strongest": 13, "kinetic_energy_and_motion": "Ag 78%, Te 18%"}, {"frequency_cm-1": 60, "symmetry": "B", "area_percent_of_strongest": 13, "kinetic_energy_and_motion": "Ag 46%, Te 41%"}, {"frequency_cm-1": 80, "symmetry": "A", "area_percent_of_strongest": 5, "kinetic_energy_and_motion": "Te 55%, Ag 34%"}, {"frequency_cm-1": 86, "symmetry": "B", "area_percent_of_strongest": 5, "kinetic_energy_and_motion": "Ag 39%, Te 37%"}, {"frequency_cm-1": 120, "symmetry": "B", "area_percent_of_strongest": 10, "kinetic_energy_and_motion": "Te 62%, Ag 30%"}, {"frequency_cm-1": 121, "symmetry": "A", "area_percent_of_strongest": 8, "kinetic_energy_and_motion": "Te 64%, Ag 31%"}, {"frequency_cm-1": 126, "symmetry": "B", "area_percent_of_strongest": 8, "kinetic_energy_and_motion": "Te 67%, Ag 30%"}, {"frequency_cm-1": 134, "symmetry": "B", "area_percent_of_strongest": 15, "kinetic_energy_and_motion": "Te 77%, Ag 21%"}, {"frequency_cm-1": 135, "symmetry": "A", "area_percent_of_strongest": 43, "kinetic_energy_and_motion": "Te 78%, Ag 21%"}, {"frequency_cm-1": 137, "symmetry": "A", "area_percent_of_strongest": 29, "kinetic_energy_and_motion": "Te 65%, Ag 35%"}, {"frequency_cm-1": 200, "symmetry": "B", "area_percent_of_strongest": "<1", "kinetic_energy_and_motion": "Te 41%, S 30%, Al 28%"}, {"frequency_cm-1": 214, "symmetry": "A", "area_percent_of_strongest": 100, "kinetic_energy_and_motion": "S 62%, Al 23%"}, {"frequency_cm-1": 216, "symmetry": "B", "area_percent_of_strongest": 19, "kinetic_energy_and_motion": "S 88%"}, {"frequency_cm-1": 289, "symmetry": "B", "area_percent_of_strongest": "<1", "kinetic_energy_and_motion": "Al 82%, Te 18%"}, {"frequency_cm-1": 304, "symmetry": "A", "area_percent_of_strongest": 2, "kinetic_energy_and_motion": "Al 85%, Te 15%"}, {"frequency_cm-1": 319, "symmetry": "A", "area_percent_of_strongest": 1, "kinetic_energy_and_motion": "Al 92%"}, {"frequency_cm-1": 325, "symmetry": "B", "area_percent_of_strongest": "<1", "kinetic_energy_and_motion": "Al 91%"}, {"frequency_cm-1": 388, "symmetry": "A", "area_percent_of_strongest": 2, "kinetic_energy_and_motion": "Al 71%, S 29%; stretches Al–S"}, {"frequency_cm-1": 405, "symmetry": "B", "area_percent_of_strongest": "<1", "kinetic_energy_and_motion": "S 54%, Al 46%; stretches Al–S"}], "optical_modes_by_where_symmetry_allows_them": {"Raman and infrared": "10A + 11B"}, "mean_electronic_permittivity": 7.1}, "structure": {"cell": {"a": 12.931, "b": 6.252, "c": 6.12, "beta": 116.75}, "sites": [["Ag", "4c", 0.1121, 0, 0.8313], ["Al", "4c", 0.1183, 0.4647, 0.3849], ["Te", "2a", 0, 0.7032, 0], ["Te", "4c", 0.2476, 0.2207, 0.2635], ["S", "2b", 0, 0.2751, 0.5]], "relaxed_in": "r²SCAN+rVV10", "starting_structure": "a calculated one, made by putting other elements into a structure from the Materials Project or the Crystallography Open Database and relaxing it with the learned potential PET-OMat"}, "ground_state": {"method": "r²SCAN+rVV10", "program": "dft", "energy_above_hull_meV_per_atom": 37, "magnetic_order": "none"}, "notes_on_the_results": {"notes": ["Its lines under 50 cm⁻¹ aren't counted among the strongest, in the shares or in the efficiencies. They lie close to the laser's own line, and their areas go nearly as the inverse square of an unsure frequency. As calculated, and in percent of the strongest line above 50 cm⁻¹, those areas are 17 at 26 and 1 at 34 cm⁻¹.", "In the vibration at 214 cm⁻¹, with the largest move of an atom taken as 0.1 Å, the first-order changes of length include +0.08 Å for Ag–S (2.55 Å long) and −0.03 to −0.01 Å for Al–Te (2.61 to 2.62 Å long).", "For the three strongest lines above 50 cm⁻¹, the sites with at least 15% of the kinetic energy are: S (62%) and Al (23%) in the A line at 214 cm⁻¹; Te2 (73%) and Ag (21%) in the A line at 135 cm⁻¹; Te2 (65%) and Ag (35%) in the A line at 137 cm⁻¹. An element's sites are numbered in the structure's order.", "With a least direct gap of only 1.70 eV in r²SCAN+rVV10, the Raman strengths are rough, and in our test a gap of 1.2 eV gave ZnO the wrong strongest line. They grow fast as a gap narrows, so any error in the gap shows in them, and a laser of 2.33 eV that is near the real gap, or above it, gives other strengths, by resonance.", "Polar modes are given at their transverse frequencies, with only the Raman area that is scattered within about 15 cm⁻¹ of those. Their longitudinal and oblique waves scatter at other frequencies, up to 434 cm⁻¹, and are left out of the lines, the total and the shares.", "A separate calculation of its harmonic spectrum, by frozen waves, found no imaginary mode at its own wavevectors."]}, "run_times": {"this_property": ["r²SCAN+rVV10 finite-difference Γ-point phonons with their ground state (8 atoms, 72 k-points): 88 s on 16 vCPUs (AMD EPYC).", "r²SCAN DFPT permittivity and Born charges with their ground state (8 atoms, 72 k-points, further k-points of its own for the field's response): 35 s on 16 vCPUs (AMD EPYC).", "r²SCAN DFPT Raman tensors and χ⁽²⁾ with their ground state (8 atoms, 4×4×4 k-mesh, 7×7×7 k-mesh for the density and further k-points of its own for the field's response): 7.8 min on 16 vCPUs (AMD EPYC).", "Together these used 2.6 vCPU-hours."]}}